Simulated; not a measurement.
{"formula": "BaOsTeO6", "space_group": "P312", "property": "orbital make-up of the electronic states", "method": {"name": "r²SCAN, with Löwdin's projections of the states", "program": "our DFT code", "known_error": "In our tests on 61 crystals, our DFT code and VASP agreed within 0.05 eV on a centre and 1 point on a share nine times in ten, but another choice of orbitals often changes a share by 10 to 60% of itself, and typically moves a centre by 0.1 eV, or by 0.3 for an early metal's d and 0.7 for a metal's p."}, "notes": ["Our DFT code projects the states on free atoms' orbitals, made orthogonal by Löwdin's method, and our own script averages over energy, so counts and shares are approximate.", "A shell's centre is the mean energy of the middle 80% of its filled states, over all its element's atoms, and its marks are the means around their 10% and 90% points. Its count includes its share of the bonds, so a formally empty shell has one too.", "What a shell has below the lowest energy that is counted, as in the 2s bands of N, O and F, is left out, so its count can be short.", "Energies are from the valence-band top, and states are counted down to −12 eV, or −17 for Ba 5p and Te 5s. A shell may have gaps between its marks, so its centre is a mean and needn't be a level. Weight in a distant band can pull a mark far out, and the centre too.", "The shares of the highest filled and the lowest empty state are means over any states that are degenerate with them. Those within 0.3 eV can differ, since a flatter band nearby can outweigh that state.", "The rest of the states lies in shells that aren't named, such as most elements' outer s, or in no orbital, as between the atoms. Most metals' empty p shells aren't projected on, so their neighbours' counts and shares take in part of that weight.", "The empty d shell of Ba is projected on for the shares, and not for the counts.", "The d shell of Ba is wide enough to take in part of the neighbours' states, so its weight in the filled states can be too high.", "These states are calculated without spin–orbit coupling, which would split Ba 5p, Os 5d and Te 5p, and could mix or swap the make-up of the band edges.", "The remaining notes are on the crystal's structure and ground state.", "With spin–orbit coupling a gap in r²SCAN is usually too narrow, so it needn't be nearer the real one than the gap without.", "The magnetic orders were compared without spin–orbit coupling, which is strong on Os, and can change which is lowest.", "r²SCAN can choose the wrong magnetic order, or give one to a crystal that really has none."], "caution": "The crystal's structure or ground state is in some doubt; see the notes after the results.", "values": {"filled_shells": {"Ba 5p": {"electrons_per_atom": 5.9, "centre_eV": -12.7, "lower_mark_eV": -12.9, "upper_mark_eV": -11.4}, "Os 5d": {"electrons_per_atom": 5.5, "centre_eV": -4.15, "lower_mark_eV": -7.9, "upper_mark_eV": -0.7}, "Te 5s": {"electrons_per_atom": 0.9, "centre_eV": -10.75, "lower_mark_eV": -12.8, "upper_mark_eV": -1.8}, "Te 5p": {"electrons_per_atom": 1.3, "centre_eV": -7.65, "lower_mark_eV": -8.4, "upper_mark_eV": -4.5}, "O 2p": {"electrons_per_atom": 4.9, "centre_eV": -4.97, "lower_mark_eV": -7.8, "upper_mark_eV": -3.1}}, "shares_within_0.3_eV_of_the_valence_band_top_percent": {"Os 5d": 62, "O 2p": 28, "Te 5s": 5, "Te 5p": 2, "Ba 5d": 1, "the rest": 2}, "shares_within_0.3_eV_of_the_conduction_band_bottom_percent": {"Os 5d": 61, "O 2p": 30, "Te 5s": 5, "Ba 5d": 2, "Te 5p": 1, "the rest": 2}, "shares_of_the_highest_filled_state_percent": {"Os 5d": 70, "O 2p": 25, "Te 5p": 2, "Ba 5d": 1, "the rest": 2}, "shares_of_the_lowest_empty_state_percent": {"Os 5d": 45, "O 2p": 39, "Te 5s": 12, "Ba 5d": 2, "the rest": 2}}, "structure": {"cell": {"a": 5.32, "c": 5.744}, "sites": [["Ba", "1a", 0, 0, 0], ["Os", "1d", "1/3", "2/3", 0.5], ["Te", "1f", "2/3", "1/3", 0.5], ["O", "6l", -0.0028, 0.383, 0.6913]], "relaxed_in": "r²SCAN", "starting_structure": "a calculated one from the Alexandria database"}, "ground_state": {"method": "r²SCAN", "program": "our DFT code", "energy_above_hull_meV_per_atom": 38, "magnetic_order": "antiferromagnetic"}, "notes_on_the_results": {"notes": ["The highest energy at which Ba 5p holds most of the states is −12.55 eV, and the next band begins 0.35 eV above that.", "The remaining notes are on the crystal's structure and ground state.", "Without a U, the gap in r²SCAN of a compound with moments on an open d shell can be several times too narrow.", "By the formula's charges, its Os has four 5d electrons, and in an octahedron spin–orbit coupling usually leaves such an ion with no moment (J = 0). So the real crystal may well have no moments on Os, and no order of them. In our tests K₂OsBr₆ and Ba₂YIrO₆ kept their moments even with the coupling, though both are really non-magnetic (Warzanowski et al., doi:10.1103/PhysRevB.108.125120, 2023; and Hammerath et al., arXiv:1707.06027, 2017)."]}, "run_times": {"this_property": ["Our DFT code, r²SCAN single point with density of states, 2 runs (18 atoms, 147 k-points, 720-point k-mesh for the density of states, spin-polarised): 48 to 65 s each on 16 vCPUs (Intel Xeon).", "Of these, the runs added for the analysis of the shells (methods run: r²SCAN) used 13 vCPU-minutes.", "Of these, the runs added for the analysis of the band edges (methods run: r²SCAN) used 17 vCPU-minutes.", "A calculation may also rest on runs that weren't added for it."]}}